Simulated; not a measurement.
{"formula": "Ti2Mn2Rh2GaAl", "space_group": "P-4m2", "property": "electric field gradients and quadrupole couplings", "method": {"name": "r²SCAN", "program": "dft", "known_error": "In our tests on 74 crystals, none a known magnet or with a U, 83 quadrupole couplings lay typically 10% from the measured ones, but small ones can be far off, and in four salts with nearly degenerate d orbitals Fe's Mössbauer splittings were mostly 1.6 to 3 times too large."}, "notes": ["The gradients are for atoms at rest. Vzz is the tensor's principal value of largest size. A coupling is the size of eQVzz/h, for the isotope's tabulated quadrupole moment Q (Stone, IAEA, INDC(NDS)-0833, 2021). A site's number counts its element's sites in the structure's order.", "The gradients are those of the magnetic state, whose order, uneven filling of the orbitals or slight distortion can give a site a gradient or an asymmetry that the structure's symmetry forbids. Where it makes a site's atoms differ, the largest is given. An NQR line leaves out the hyperfine field of that order, which would split it.", "The remaining notes are on the crystal's structure and ground state.", "r²SCAN can choose the wrong magnetic order, or give one to a crystal that really has none."], "caution": "The crystal's structure or ground state is in some doubt; see the notes after the results.", "structure": {"cell": {"a": 4.416, "c": 5.873}, "sites": [["Ti", "1a", 0, 0, 0], ["Ti", "1c", 0.5, 0.5, 0.5], ["Mn", "2g", 0, 0.5, 0.2477], ["Rh", "2g", 0, 0.5, 0.7469], ["Ga", "1b", 0.5, 0.5, 0], ["Al", "1d", 0, 0, 0.5]], "relaxed_in": "r²SCAN", "starting_structure": "a calculated one from the Open Quantum Materials Database"}, "values": {"sites": {"Ti1": {"Vzz_1e21_V_per_m2": -1.72, "asymmetry": 0.29, "isotope": "49Ti", "quadrupole_coupling_size_MHz": 10.2, "highest_NQR_line_MHz": 2.18}, "Ti2": {"Vzz_1e21_V_per_m2": 0.51, "asymmetry": 0.41, "isotope": "49Ti", "quadrupole_coupling_size_MHz": 3.05, "highest_NQR_line_MHz": 0.642}, "Mn": {"Vzz_1e21_V_per_m2": 0.131, "asymmetry": 0.51, "isotope": "55Mn", "quadrupole_coupling_size_MHz": 1.04, "highest_NQR_line_MHz": 0.299}, "Rh": {"Vzz_1e21_V_per_m2": -0.84, "asymmetry": 0.42}, "Ga": {"Vzz_1e21_V_per_m2": -1.23, "asymmetry": 0.65, "isotope": "69Ga", "quadrupole_coupling_size_MHz": 5.09, "highest_NQR_line_MHz": 2.72}, "Al": {"Vzz_1e21_V_per_m2": -0.46, "asymmetry": 0.26, "Vzz_axis": "along c (towards a neighbouring Ti)", "isotope": "27Al", "quadrupole_coupling_size_MHz": 1.62, "highest_NQR_line_MHz": 0.479}}}, "ground_state": {"method": "r²SCAN", "program": "dft", "energy_above_hull_meV_per_atom": 54, "magnetic_order": "antiferromagnetic"}, "notes_on_the_results": {"notes": ["By Löwdin's projections, Al's p orbital along the axis of Vzz holds 0.95 electrons, and the two across it 0.94 each on average. These counts move charge from anions to cations, so they compare only between sites with like neighbours, and to about 0.03 electron. In our tests an imbalance of under 0.2 electron followed the gradient poorly.", "The remaining notes are on the crystal's structure and ground state.", "In its magnetic order, a distortion strains the crystal by up to 0.7%, which is averaged out in the structure that is given.", "Calculated moments can open a gap as narrow as this crystal's in one that is really a metal, as r²SCAN's do in TaSe₂, though a real gap may also be wider."]}, "run_times": {"this_property": ["r²SCAN single point with electric field gradients (16 atoms, 8×8×8 k-mesh, spin-polarised): 85 s on 16 vCPUs (AMD EPYC).", "r²SCAN single point (16 atoms, 8×8×8 k-mesh, spin-polarised): 2.0 min on 16 vCPUs (AMD EPYC).", "Together these used 54 vCPU-minutes."]}}